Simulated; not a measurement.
{"formula": "Cu2ScCrO4", "space_group": "P-3m1", "property": "magnetocrystalline anisotropy and orbital moments", "method": {"name": "r²SCAN with spin–orbit coupling, in the projected form, by second variation", "program": "dft", "known_error": "On insulators with first-row d³ or high-spin d⁵ ions in our tests, it missed the measured anisotropy by up to 0.35 meV per magnetic atom. On eight of those in the DFT code, second variation missed by up to 0.13 meV, which was half of that crystal's measured value, and gave the wrong sign for one with a tiny anisotropy. r²SCAN has no unique form for spins that can tilt. On 60 random magnets with small cells, in the DFT code but with older PAW data and coarser k-meshes, the spin–orbit part in its multicollinear form, which we trust less, differed from the projected form's by a median of 21%, and had the other sign for 6. In the projected form, second variation came within 10% of self-consistent runs for 56 of the 58 of those that had both."}, "notes": ["These values belong to the calculated collinear order, which may well not be the real one, and another order would have others.", "The anisotropy is for 0 K, and includes the dipolar energy. We haven't tested the orbital moments against measurements.", "The remaining notes are on the crystal's structure and ground state.", "r²SCAN binds monovalent Cu in oxides too weakly against divalent Cu and the metal, by about 0.1 eV for each Cu atom in our test against measurement. So it makes Cu₂O unstable against CuO and Cu, though the real one is stable.", "In our tests on oxides, the gap in r²SCAN with a U missed measured ones by 0.5 eV on average, and was about as often too wide as too narrow.", "r²SCAN+U can choose the wrong magnetic order, or give one to a crystal that really has none."], "caution": "Some of these results are doubtful; see the notes after them.", "values": {"anisotropy_constant_MJ_per_m3": -0.049, "anisotropy_energy_meV_per_magnetic_atom": -0.029, "easy_plane_at_right_angles_to": "c", "direction_is_clear_of_the_known_error": false, "spin_magnetisation_T": 0.37, "orbital_moments_μB": {"spins along c": {"Cr": -0.024}, "spins along a": {"Cr": -0.023}}}, "structure": {"cell": {"a": 3.106, "c": 11.336}, "sites": [["Cu", "2d", "1/3", "2/3", 0.255], ["Sc", "1a", 0, 0, 0], ["Cr", "1b", 0, 0, 0.5], ["O", "2d", "1/3", "2/3", 0.0938], ["O", "2d", "1/3", "2/3", 0.4162]], "relaxed_in": "r²SCAN+U (U = 1 eV on Cr)", "starting_structure": "a calculated one from the Open Quantum Materials Database"}, "ground_state": {"method": "r²SCAN+U", "program": "dft", "energy_above_hull_meV_per_atom": 32, "magnetic_order": "ferromagnetic", "kind_of_order_is_decided_in_this_method": false}, "notes_on_the_results": {"notes": ["Spin–orbit coupling is added to the collinear state by second variation. In r²SCAN the spin moments within atomic spheres are Cr 2.50 μB. This calculation leaves out the U, so its moments and gap differ from the ground state's. Without spin–orbit coupling, and on a rough k-mesh, the gap is about 2.0 eV.", "The spins come out lying in the plane at right angles to c. Along c they cost 0.0292 meV per magnetic atom more, so K = −0.049 MJ/m³. K is less than semilocal functionals usually miss by in an insulator, so which direction is easier isn't settled.", "In meV per magnetic atom, the energy along a less that along c is made of +0.069 from spin–orbit coupling in second variation and −0.099 from the dipolar fields between the atoms (without a sample's shape). Half the change in each element's spin–orbit energy is Cu −0.014, Sc +0.000, Cr +0.084, O +0.000. That splits what two elements cause together equally between them, and would add up to the first part if second order were exact.", "Orbital moments are means over a site's atoms, projected on orthogonalised (Löwdin) atomic orbitals, in second variation, and positive where parallel to the atom's spin.", "The anisotropy field 2|K|/M would be 0.336 T, but no field, magnetic hardness or energy product is given as a value, since K's sign isn't settled.", "The dipolar part is summed over the spin density of the run without spin–orbit coupling. It leaves out each atom's field on itself, taking an atom to be all the points that lie nearest to it. With touching spheres as the atoms, it would be −0.088 meV per magnetic atom, in place of −0.099.", "In its projected form, r²SCAN sees the spin density only along the direction that is being tested, so a tilt of the spins away from that direction has no exchange field.", "The finest k-mesh has 1,152 points, with a smearing of 0.05 eV. The directions are compared by their free energies at that smearing. The PAW data and the cutoff, of 594 eV, are the defaults of the DFT code.", "The remaining notes are on the crystal's structure and ground state.", "The magnetic order is undecided, since the lowest states are too close to rank with confidence.", "The gap depends on the order: in r²SCAN+U and on the same k-points, another state, with opposed spins and no net moment, has a gap that is 0.06 eV wider."]}, "run_times": {"this_property": ["r²SCAN single point (8 atoms, 144 k-points, spin-polarised): 10 s on 4 vCPUs (Intel Xeon).", "NumPy and SciPy, dipolar sum over the spin density: 4 s on 4 vCPUs (Intel Xeon).", "r²SCAN single point with force-theorem magnetic anisotropy, continued from the converged state (8 atoms, 144 k-points, 1,152-point k-mesh for the non-self-consistent bands, spin-polarised): 55 s on 4 vCPUs (Intel Xeon).", "Together these used 4.6 vCPU-minutes."]}}